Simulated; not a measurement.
{"formula": "Dy(IO3)3", "space_group": "P2_1/c", "property": "refractive index and optical absorption", "method": {"name": "r²SCAN by independent particles, moved to HSE06's gap, without excitons, local fields, phonons or spin–orbit coupling", "program": "our DFT code", "known_error": "We have no test with 4f electrons held in the core, and in our tests on 54 other crystals with direct gaps over 1.2 eV, it missed the refractive index measured below the gap by 3% on average."}, "notes": ["Local fields, which are strong in a molecule or a molecular ion, would lower the index most along its bonds, and can halve the birefringence. If p, d or f levels of I form a band edge, spin–orbit coupling mixes them, which can brighten a weak or forbidden transition, though not one that parity forbids, and can shrink the spread between polarisations. The 4f electrons of Dy are held in the core, so every transition from or to them is missing, and the real crystal can absorb light below these onsets.", "The remaining notes are on the crystal's structure and ground state.", "Dy is calculated as trivalent, with its 4f electrons held in the core, so their moment and levels are left out. Its PAW file is pslibrary's, regenerated with an added f projector that was set by agreement with VASP.", "The gap in r²SCAN is usually too narrow, but the 4f levels that are left out, above all Pr's and Tb's, can really lie inside a wide gap, and make the real one narrower still.", "The ground state's values with spin–orbit coupling are our DFT code's without it, plus the changes that VASP finds in r²SCAN, since our DFT code can't add it with our PAW files that hold 4f electrons in the core."], "caution": "Some of these results are doubtful; see the notes after them.", "structure": {"cell": {"a": 8.718, "b": 6.03, "c": 16.512, "beta": 114.62}, "sites": [["Dy", "4e", 0.1471, 0.211, 0.1038], ["I", "4e", 0.0763, 0.1861, 0.3572], ["I", "4e", 0.3555, 0.6488, 0.521], ["I", "4e", 0.4185, 0.5988, 0.8012], ["O", "4e", 0.0567, 0.0573, 0.6863], ["O", "4e", 0.0914, 0.607, 0.6689], ["O", "4e", 0.1212, 0.1272, 0.472], ["O", "4e", 0.1272, 0.6253, 0.4884], ["O", "4e", 0.3442, 0.5868, 0.889], ["O", "4e", 0.3422, 0.1741, 0.2558], ["O", "4e", 0.3529, 0.0668, 0.9415], ["O", "4e", 0.3628, 0.0134, 0.6368], ["O", "4e", 0.3934, 0.0256, 0.1179]], "relaxed_in": "r²SCAN", "starting_structure": "a calculated one from the Materials Project"}, "values": {"refractive_index_at_long_wavelengths": 2.0, "electronic_permittivity": 4.01, "refractive_index_at_589_nm": 2.05, "refractive_index_at_589_nm_by_polarisation": {"along b": 2.0, "at 8° from c": 2.04, "nearly perpendicular to the bc plane": 2.11}, "birefringence_at_long_wavelengths": 0.1, "birefringence_at_589_nm": 0.111, "abbe_number": 28, "onset_of_direct_absorption_at_1_per_μm_eV": 5.11, "onset_above_band_gap_eV": 0.09, "onset_of_direct_absorption_at_10_per_μm_eV": 5.25, "direct_absorption_at_589_nm_per_μm": 0, "efficiency_of_an_ideal_solar_cell_0.5_μm_thick_by_direct_absorption_percent": 0.0}, "ground_state": {"method": "r²SCAN", "program": "our DFT code", "energy_above_hull_meV_per_atom": 0, "magnetic_order_without_4f_moments": "none"}, "notes_on_the_results": {"notes": ["Every transition is moved up by 0.99 eV, which makes the least direct gap 5.09 eV, as in HSE06. The band gap in HSE06 is 5.02 eV, and without phonons nothing is absorbed between the two.", "The transition across r²SCAN's least direct gap, at Γ, is weak: its Kane energy 2|p|²/m is 0.97 eV, as a mean over polarisations. The first transition at that point whose mean Kane energy is 1 eV or more lies 0.20 eV higher.", "Some polarisation reaches 1 per μm at 5.09 eV, and at 5.22 eV all of them do, a spread of 0.13 eV. The first polarisation lies at 15° from c and the last along b, 90° apart.", "Up to 12 eV, the mean ε₂, smoothed by 0.1 eV, has a peak of 5.4 at 6.1 eV.", "Spin–orbit coupling, which is left out, narrows the least direct gap by an estimated 0.09 eV, and may move the onsets by as much.", "The onsets share the error of HSE06's gap. In our tests on crystals other than halides to which it gave 4 to 6 eV, HSE06 missed 14 measured band gaps by 0.4 eV on average, nearly always too narrow, and 28 edges of absorption by as much, either way."]}, "run_times": {"this_property": ["Our DFT code, HSE06 single point with band energies (52 atoms, 9 k-points, bands at 8 k-points): 9.8 min on 32 vCPUs (AMD EPYC).", "Our DFT code, r²SCAN single point with independent-particle optics (52 atoms, 24 k-points, 12-point k-mesh for the optics, 416 bands, k·p interpolation between the k-points): 92 s on 16 vCPUs (AMD EPYC).", "Our DFT code, r²SCAN single point with independent-particle optics (52 atoms, 24 k-points, 1 k-point for the optics, 112 empty bands): 28 s on 16 vCPUs (AMD EPYC).", "Together these used 5.8 vCPU-hours."]}}